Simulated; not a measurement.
{"formula": "Y8CN3S3", "space_group": "R-3m", "property": "plasma frequency and Fermi velocity", "method": {"name": "r²SCAN", "program": "The DFT code and BoltzTraP2 26.3.1", "known_error": "In our tests on 28 metals, its plasma frequencies missed the measured ones by 13% in the median and were mostly too high, most of all in the magnets Fe and FeSn, at 1.7 and 2.6 times the measured."}, "notes": ["BoltzTraP2 interpolated the bands from 85 irreducible k-points. The sums over the Fermi surface are at 300 K, without spin–orbit coupling. The plasma frequency is Drude's, unscreened. All electrons are taken to have one mean free path λ, which isn't calculated. Correlations that make electrons heavier are left out."], "values": {"plasma_frequency_eV": 3.34, "rms_fermi_velocity_1e5_m_per_s": 5.0, "resistivity_times_mean_free_path_1e-16_ohm_m2": 23.6, "lowest_plasma_frequency_eV": 2.8, "highest_plasma_frequency_eV": 3.58, "resistivity_times_mean_free_path_along_best_axis_1e-16_ohm_m2": 21.0, "resistivity_times_mean_free_path_along_worst_axis_1e-16_ohm_m2": 31.6}, "structure": {"cell": {"a": 7.245, "c": 18.627}, "sites": [["Y", "6c", 0, 0, 0.2642], ["Y", "18h", 0.1655, 0.8345, 0.5954], ["C", "3a", 0, 0, 0], ["N", "9e", 0.5, 0, 0], ["S", "9d", 0.5, 0, 0.5]], "relaxed_in": "r²SCAN", "starting_structure": "a calculated one from the Alexandria database"}, "ground_state": {"method": "r²SCAN", "program": "dft", "energy_above_hull_meV_per_atom": 26, "magnetic_order": "none"}, "notes_on_the_results": {"notes": ["The plasma frequency is 3.58 eV in the ab plane and 2.80 along c, with a root mean square of 3.34. On their own k-mesh, these sums have 0.32 states per eV and atom at the Fermi level.", "The resistivity times λ is 21.0 × 10⁻¹⁶ Ω m² in the ab plane and 31.6 along c, with a harmonic mean of 23.6."]}, "run_times": {"this_property": ["r²SCAN single point with band energies, 3 runs (15 atoms, 196 k-points): from 8 s (bands at 40 k-points) to 26 s (bands at 320 k-points) on 16 vCPUs (AMD EPYC), summing to 46 s.", "BoltzTraP2, band interpolation and Boltzmann transport, 2 runs (15 atoms, 5 bands): 3 s (40 irreducible k-points) and 3 s (85 irreducible k-points) on 4 vCPUs (AMD EPYC).", "Together these used 13 vCPU-minutes."]}}